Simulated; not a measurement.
{"fragment": "cyclo[CCH(O)CHCHCHCH]", "formula": "C6H5O", "face": "Ir(211)", "about": "Part of a network of reactions for the thermal atomic layer deposition of Ir on itself. The slab was cut from the crystal at rev-vdW-DF2's lattice (a = 3.859 Å), and is 8.5 Å thick, with its lowest 50% of atoms held. It has (111) terraces three atoms wide, between (100) steps. In rev-vdW-DF2's tests of this slab with Cl, CO and an adatom, a finer k-mesh than the energies' moved an energy of adsorption by up to 0.008 eV (0.4%), a wider cell (where the site was the same) by 0.009 eV (0.5%), and more held layers by 0.02 eV (1.2%), where the percentages are of those energies' mean size.", "method": "Plane-wave PAW DFT. rev-vdW-DF2 made the structures and vibrations, from starts that learned potentials proposed, and r²SCAN+rVV10, optB88-vdW and RPBE are single points on those structures. optB88-vdW is close kin to rev-vdW-DF2, so their agreement shows little, and RPBE has no dispersion, so it binds large fragments too weakly. A star marks what is adsorbed. Each fragment is alone in its cell on a clean face, where a film that grows is crowded and rough. Energies are electronic, with no zero-point energy unless they say so. The slab is Ir72, with its lowest 36 atoms held, in a cell of 1.09 nm² by 25 Å, with a dipole correction. Its k-mesh is 2×2 shifted for structures and 3×3 shifted for energies, which are extrapolated from a Gaussian smearing of 0.2 eV. Each energy had a search for lower electronic states. rev-vdW-DF2's also tested for a magnet, and the other methods have spin only where it found one. Free molecules and solids were relaxed in rev-vdW-DF2 too, in cells and meshes of their own, and each method has one cutoff for them and the slab. Atoms count as bonded within 1.22 times the sum of their covalent radii plus 0.1 Å, and hollows of different stacking aren't told apart. Wavenumbers are with the slab held still, so by the reduced mass the stretch of a bond to one of its atoms is too low, by up to about half where that atom is much the lighter.", "search": "The learned potential PET-MAD relaxed 112 starts, which were made by docking it at random sites. It then tried 96 changes to the lowest. Another learned potential relaxed 144 more starts. DFT relaxed 5 of the proposed structures.", "known_errors": ["Against 9 binding energies of H, O and small molecules on Ru, Rh and Ir, derived from measurements, the mean absolute error was 0.33 eV (29% of the mean size) in rev-vdW-DF2, 0.49 (43%) in r²SCAN+rVV10, 0.33 (29%) in optB88-vdW and 0.29 (25%) in RPBE. In rev-vdW-DF2, all of them were too strong. RPBE's error is mostly that of NH₃ and two alkanes, which it binds too weakly or not at all. In rev-vdW-DF2, 7 differences between them of over 0.2 eV (0.61 on average) were 25% off, and 100% had the right sign. So rev-vdW-DF2 missed our pass mark (0.2 eV and 25%, with differences under 50% off and 85% right in sign). Trends between faces are barely tested. No measured case had a halogen, a precursor or a large ligand, or was on Mo or a compound.", "A random 75 early fragments were searched again, about three times as hard and from another seed. In rev-vdW-DF2 that found a state over 0.1 eV lower (3% of a mean formation energy) in 6 of them, by at most 0.8 eV. The larger ones among them had had about 50 to 65 starts on PET-MAD, where later ones have 112."], "first_starts_that_became_something_else_on_PET-MAD": {"cyclo[C(O)CCHCHCHCH]* + H*": 9, "CHCHCHCHCCHO*": 5, "cyclo[CCCH(O)CHCHCH]* + H*": 3, "cyclo[CCH(O)CHCHCCH]* + H*": 3, "others": 13}, "formation_energy_eV": {"reaction": "H2O(g) + 6 CH4(g) → cyclo[CCH(O)CHCHCHCH]* + 10.5 H2(g)", "rev-vdW-DF2": 5.69, "r²SCAN+rVV10": 6.27, "optB88-vdW": 5.86, "RPBE": 8.53, "range": "2.84 eV, 43% of their mean size (0.58 eV without RPBE)", "signs": "agree"}, "in_rev-vdW-DF2": {"bonded": "O to 1 Ir; C to 2 Ir; C to 1 Ir (×4)", "bonds_to_the_slab_Å": {"O1–Ir(s)": [1.98], "C4–Ir(s)": [2.1, 2.11], "C5–Ir(s)": [2.08], "C7–Ir(s)": [2.26], "C9–Ir(s)": [2.22], "C11–Ir(s)": [2.06]}, "own_bonds_Å": {"O1–C2": 1.41, "C2–C4": 1.54, "C4–C5": 1.51, "C5–C7": 1.51, "C7–C9": 1.49, "C2–C11": 1.56, "C9–C11": 1.5}, "bader_charge_e": -0.78, "bader_charges_e": {"O1": -0.93, "C2": 0.54, "C4": -0.21, "C5": -0.09, "C7": -0.06, "C9": -0.12, "C11": -0.12}, "work_function_eV": {"clean": 5.53, "with_it": 4.89}, "d_band_centre_of_the_bonded_atoms_when_clean_eV": -2.1, "largest_move_of_a_slab_atom_Å": 0.25, "wavenumbers_cm-1": "154 203 238 334 379 426 429 474 494 518 560 609 642 736 795 832 871 896 922 930 955 984 987 1042 1090 1128 1188 1233 1256 1264 1283 2830 2913 2935 2959 3008", "poses_and_their_eV_above_it_on_the_structures_mesh": [["O to 1 Ir; C to 2 Ir; C to 1 Ir (×4)", 0.0], ["O to 2 Ir; C to 2 Ir; C to 1 Ir (×4)", 0.01], ["O to 1 Ir; C to 2 Ir; C to 1 Ir (×4)", 0.04], ["O to 1 Ir; C to 2 Ir; C to 1 Ir (×3)", 0.07]], "structure_Å": "O1 0.00 0.00 1.46; C2 -0.63 1.25 1.64; H3 -0.23 1.63 2.60; C4 -0.40 2.37 0.60; C5 -1.10 3.63 1.03; H6 -0.67 4.12 1.92; C7 -2.61 3.52 1.06; H8 -3.08 4.39 1.54; C9 -3.12 2.23 1.60; H10 -3.82 2.33 2.45; C11 -2.17 1.08 1.72; H12 -2.44 0.38 2.54; Ir(s) -0.44 -1.33 0.06; Ir(s) -1.12 2.03 -1.35; Ir(s) 1.31 2.88 -0.55; Ir(s) -0.74 4.71 -0.71; Ir(s) -3.20 3.79 -1.10; Ir(s) -4.70 1.96 0.07; Ir(s) -2.70 0.18 -0.04"}, "run_times": ["a search for a fragment's poses with the learned potential PET-MAD (84 atoms): 1,336 s on 16 vCPUs (Intel Xeon).", "relaxations with a learned potential, and not DFT (84 atoms): 27 s on one shared H100.", "rev-vdW-DF2 relaxation of a slab, 6 runs (72 to 84 atoms): 37 to 253 s each on 16 vCPUs (AMD EPYC, Intel Xeon).", "rev-vdW-DF2 single point on a slab, with a search for lower electronic states, 4 runs (72 to 84 atoms): 23 to 588 s each on 16 vCPUs (AMD EPYC, Intel Xeon).", "r²SCAN+rVV10 single point on a slab, with a search for lower electronic states, 2 runs (72 to 84 atoms): 120 to 302 s each on 16 vCPUs (AMD EPYC, Intel Xeon).", "optB88-vdW single point on a slab, with a search for lower electronic states, 2 runs (72 to 84 atoms): 48 to 61 s each on 16 vCPUs (AMD EPYC).", "RPBE single point on a slab, with a search for lower electronic states, 2 runs (72 to 84 atoms): 37 to 151 s each on 16 vCPUs (AMD EPYC, Intel Xeon).", "rev-vdW-DF2 force constants of an adsorbate by finite differences in the DFT code, 2 runs (84 atoms): 744 to 2,506 s each on 16 vCPUs (AMD EPYC, Intel Xeon)."]}